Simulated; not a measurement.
{"formula": "BaZr(AsO4)2", "space_group": "P-3", "property": "phonon spectrum", "method": {"name": "harmonic phonons by finite displacements in r²SCAN", "program": "Our DFT code for the forces and phonopy 4.13 for the interpolation, with our own scripts for the force constants and sums", "known_error": "In our tests of r²SCAN, 11 of 136 crystals with a measured structure had an imaginary mode, and in 7 crystals whose lowest mode was at 20i to 73i cm⁻¹, VASP's lay within 9 cm⁻¹ of it."}, "notes": ["The LO–TO splitting is from Born charges and ε∞ found by perturbation theory in our DFT code with r²SCAN.", "The zone's boundary is listed only where a wave doubles the cell.", "A negative frequency is an imaginary one.", "Wavevectors q are in the reciprocal axes of the conventional cell.", "The remaining notes are on the crystal's structure and ground state.", "The gap in r²SCAN is typically 20 to 30% too narrow, by our tests."], "caution": "Some of these results are doubtful; see the notes after them.", "values": {"has_imaginary_modes": true, "most_imaginary_frequency_cm-1": -27, "most_imaginary_at": "q = (1/3, 1/3, 1/6)", "highest_frequency_cm-1": 975, "optical_frequencies_at_gamma_cm-1": [53, 53, 82, 82, 98, 114, 114, 133, 185, 203, 203, 216, 216, 272, 298, 298, 332, 336, 336, 355, 419, 421, 421, 427, 427, 788, 788, 818, 818, 866, 896, 901, 961], "frequencies_at_zone_boundary_cm-1": {"A": [13, 13, 51, 51, 62, 62, 63, 111, 145, 155, 155, 163, 163, 185, 231, 231, 270, 307, 307, 328, 328, 332, 416, 416, 418, 432, 432, 449, 788, 788, 818, 818, 893, 903, 951, 964], "L": [34, 49, 65, 83, 86, 91, 104, 112, 130, 148, 169, 176, 188, 201, 206, 237, 270, 300, 312, 314, 317, 355, 367, 377, 426, 440, 444, 475, 790, 817, 819, 870, 883, 896, 897, 972], "M": [35, 43, 60, 71, 77, 90, 110, 119, 137, 145, 151, 172, 193, 215, 224, 227, 269, 298, 307, 321, 322, 342, 376, 376, 424, 446, 450, 464, 790, 815, 819, 878, 882, 896, 896, 975]}, "dispersion_cm-1": {"(ζ, 0, 0)": {"ζ = 0": [0, 0, 0, 53, 69, 82, 82, 98, 114, 118, 133, 185, 203, 203, 216, 261, 272, 298, 332, 336, 336, 340, 355, 419, 421, 421, 427, 454, 788, 818, 818, 866, 896, 901, 921, 961], "ζ = 1/4*": [31, 45, 56, 62, 78, 90, 95, 108, 115, 131, 153, 183, 193, 201, 223, 232, 290, 299, 312, 317, 328, 349, 355, 394, 424, 438, 449, 458, 789, 813, 822, 870, 893, 899, 903, 971], "ζ = 1/2": [35, 43, 60, 71, 77, 90, 110, 119, 137, 145, 151, 172, 193, 215, 224, 227, 269, 298, 307, 321, 322, 342, 376, 376, 424, 446, 450, 464, 790, 815, 819, 878, 882, 896, 896, 975]}, "(ζ, ζ, 0)": {"ζ = 0": [0, 0, 0, 53, 69, 82, 82, 98, 114, 118, 133, 185, 203, 203, 216, 261, 272, 298, 332, 336, 336, 340, 355, 419, 421, 421, 427, 454, 788, 818, 818, 866, 896, 901, 921, 961], "ζ = 1/3*": [10, 49, 49, 82, 105, 105, 124, 124, 127, 146, 146, 163, 197, 202, 202, 240, 298, 298, 309, 309, 315, 344, 365, 365, 435, 448, 458, 458, 802, 802, 818, 880, 880, 897, 897, 973], "ζ = 1/2": [35, 43, 60, 71, 77, 90, 110, 119, 137, 145, 151, 172, 193, 215, 224, 227, 269, 298, 307, 321, 322, 342, 376, 376, 424, 446, 450, 464, 790, 815, 819, 878, 882, 896, 896, 975]}, "(0, 0, ζ)": {"ζ = 0": [0, 0, 0, 53, 53, 82, 82, 114, 114, 133, 138, 186, 203, 203, 216, 216, 272, 298, 298, 332, 336, 336, 419, 421, 421, 427, 427, 448, 788, 788, 818, 818, 896, 899, 955, 961], "ζ = 1/4*": [27, 27, 41, 41, 41, 73, 73, 122, 132, 132, 143, 186, 186, 186, 226, 226, 271, 302, 302, 332, 333, 333, 418, 418, 419, 430, 430, 448, 788, 788, 818, 818, 894, 901, 953, 963], "ζ = 1/2": [13, 13, 51, 51, 62, 62, 63, 111, 145, 155, 155, 163, 163, 185, 231, 231, 270, 307, 307, 328, 328, 332, 416, 416, 418, 432, 432, 449, 788, 788, 818, 818, 893, 903, 951, 964]}}, "density_of_states": {"bin_width_cm-1": 50, "percent_of_modes": [5, 12, 10, 9, 7, 4, 12, 5, 8, 4, 0, 0, 0, 0, 0, 3, 6, 9, 2, 3], "percent_imaginary": "<0.1"}, "mean_frequency_cm-1": null, "zero_point_energy_meV_per_atom": null, "vibrational_entropy_J_per_K_mol_atoms": null, "isochoric_heat_capacity_J_per_K_mol_atoms": null}, "structure": {"cell": {"a": 5.313, "c": 7.695}, "sites": [["Ba", "1a", 0, 0, 0], ["Zr", "1b", 0, 0, 0.5], ["As", "2d", "1/3", "2/3", 0.2557], ["O", "2d", "1/3", "2/3", 0.0407], ["O", "6g", 0.0805, 0.3361, 0.3307]], "relaxed_in": "r²SCAN", "starting_structure": "a calculated one from the Alexandria database"}, "ground_state": {"method": "r²SCAN", "program": "our DFT code", "energy_above_hull_meV_per_atom": 14, "magnetic_order": "none"}, "notes_on_the_results": {"notes": ["The force constants are from frozen waves at 4 distinct wavevectors, on a superlattice that is at least 10 Å across. One more wave was calculated, where the interpolation was imaginary.", "There are imaginary modes at 1 of the 5 wavevectors that were calculated. The lowest calculated mode is 27i cm⁻¹ at q = (1/3, 1/3, 1/6). It has 76% of its kinetic energy on O and 13% on Zr. O moves furthest. So the crystal would distort at 0 K, unless zero-point motion prevents it. Heat can make such a structure stable, which harmonic phonons can't show.", "The optical frequencies at Γ are without the shift of the longitudinal modes, which takes none above the highest.", "The sums over the modes don't count as values, since they need every mode to be real. With every imaginary mode taken as a real one of the same size, the sums over the zone give a mean frequency of 372 cm⁻¹, a zero-point energy of 69.2 meV per atom, and at 298 K an entropy of 23.5 and a heat capacity of 18.6 J/(K·mol of atoms). The lowest gap in the spectrum runs from 261 to 269 cm⁻¹.", "The dispersion's lines are in the reciprocal axes of the conventional cell, and run from Γ up to the wave that doubles the primitive cell. A point with * is interpolated, which is least sure for the lowest branches, and can make a real mode imaginary. At ζ = 0 the longitudinal modes have their shift for that direction. Here the interpolation may well make the lowest modes too soft.", "The remaining notes are on the crystal's structure and ground state.", "The crystal lies 14 meV per atom above another structure of this formula, one from the Materials Project in space group C2/m."]}, "run_times": {"this_property": ["Our DFT code, r²SCAN single point, 16 runs (12 atoms): from 11 s to 28 s (both of those: 72 k-points) on 4 vCPUs (Intel Xeon), summing to 5.1 min.", "Our DFT code, r²SCAN single point, 51 runs: from 5 s (24 atoms, 36 k-points) to 61 s (72 atoms, 16 k-points) on 16 vCPUs, summing to 13 min.", "Our DFT code, r²SCAN DFPT permittivity and Born charges with their ground state (12 atoms, 48 k-points, further k-points of its own for the field's response): 10 s on 16 vCPUs (Intel Xeon).", "phonopy, phonon spectrum and thermal properties from given force constants (12 atoms): 5 s on 4 vCPUs (AMD EPYC).", "phonopy, phonon density of states from given force constants (12 atoms): 3 s on 4 vCPUs (AMD EPYC).", "phonopy, phonon dispersion from given force constants (12 atoms): 1 s on 4 vCPUs (AMD EPYC).", "Together these used 3.9 vCPU-hours."]}}